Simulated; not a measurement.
{"property": "adsorption energy", "adsorbate": "O3", "adsorbate_name": "ozone", "adsorbate_formula": "O3", "surface": "bare anatase TiO₂(101)", "series": ["Adsorption of oxidants on bare anatase TiO₂(101), changing the oxidant", "Adsorption of O3 on bare oxides, changing the oxide", "Adsorption of O3 on bare TiO₂ and SrTiO₃, changing the form and face"], "definition": "The energy of the slab with one adsorbate, less those of the relaxed clean slab and the free adsorbate, so that a negative one means binding. It has no zero-point, thermal or spin–orbit term.", "method": "Plane-wave PAW DFT, with a dipole correction and Gaussian smearing of 0.01 eV, extrapolated to none. r²SCAN+rVV10 relaxed the slabs at a cutoff of 570 eV with the Γ point. rev-vdW-DF2, RPBE-D3, HSE06-D3 and ωB97M-V are self-consistent single points on those structures, at 510 eV (570 for ωB97M-V). D3 is the dftd3 library's, with zero damping for RPBE and Becke–Johnson damping for HSE06. The free adsorbate is in a box, at Γ. The DFT code's cutoffs are the middle of a smooth edge, and its single points have its search for lower electronic states. The slab's runs have no spin, and that with the adsorbate was tested for a magnetic state.", "slab": "The slab was cut from the bulk crystal, with 4 corrugated layers, of which the lowest is held. Its back is bare and relaxed. Its cell has 96 O and 48 Ti, and one adsorbate on one side, which is 0.86 per nm².", "search": "The learned potential PET-MAD with D3 proposed poses from 80 starts and 24 further moves. DFT took a few steps in 7 trials, and went on to relax 4. The search was for the whole molecule, and didn't look for its reactions, whose products may lie much lower. Starts were put in contact, so a barrier may lie between the gas and a structure here.", "known_errors": "Against 25 measured energies of small molecules on bare MgO, TiO₂ and ZnO, r²SCAN+rVV10 passed our check. It missed them by 0.12 eV on average (20% of their mean), always binding too strongly, and changes between like cases by 0.08 eV (23%). The other methods' errors in the energies were 9% in rev-vdW-DF2, 17% in RPBE-D3, 24% in HSE06-D3 and 19% in ωB97M-V. In 76 adsorptions of molecules on silicon and, less often, its oxide and nitride, mostly weak ones, the mean differences from our values corrected to CCSD(T) were 8% (0.05 eV) for r²SCAN+rVV10, 10% for rev-vdW-DF2, 12% for ωB97M-V, 15% for RPBE-D3 and 17% for HSE06-D3. In 70 random cases, two searches that were at least as thorough as this one differed by over 0.05 eV in five (by up to 1.2 eV, or about 50%), and in a sixth only one of them found a minimum with the molecule whole. So a lower structure is missed in a few per cent or more. In 25 cases, 1.3 to 2 times the area moved the energy by 0.02 eV on average (1%), and 0.19 at most. In 27 cases on nine crystalline faces, a slab half as thick again moved it by 0.01 eV on average (1%) and 0.08 at most, but on rutile TiO₂(110) the thickness moved it by up to 0.3 eV (12%).", "adsorption_energy_eV": {"r²SCAN+rVV10": -0.6, "rev-vdW-DF2": -0.46, "RPBE-D3": -0.28, "HSE06-D3": -0.43, "ωB97M-V": -0.52}, "agreement": "The 5 functionals agree on the sign. They span 0.32 eV, or 53% of r²SCAN+rVV10's value.", "log10_of_the_desorption_rate_per_s": {"about": "Only an estimate, which takes the binding energy for the barrier. Its prefactor of 1e16 per second is assumed, and could be off by two or three powers of ten. Each 0.1 eV of error in the energy is about another, and r²SCAN+rVV10 mostly binds too strongly, so the true rate is probably higher, and may lie outside the range. A reaction may come first.", "150 °C": {"r²SCAN+rVV10": 9, "range_over_the_functionals": [9, 13]}, "300 °C": {"r²SCAN+rVV10": 11, "range_over_the_functionals": [11, 14]}}, "in_r²SCAN+rVV10": {"geometry": {"about": "A bond here is a distance within 0.4 Å of the sum of two covalent radii, or 0.3 Å with H.", "binding": "1 of its O is bonded to 1 Ti of the surface.", "bonds_to_the_surface": {"adsorbate O (which had bonds to 1 O) to surface Ti (which had bonds to 5 O)": {"ang": [2.33], "bond_index_ICOBI": [0.18]}}, "height_of_its_lowest_O_over_the_outermost_O_ang": 1.4, "its_most_changed_bonds_free_and_adsorbed_ang": {"O–O": [[1.257, 1.293], [1.257, 1.232]]}, "largest_move_in_the_slab_but_for_H_ang": {"Ti": 0.09}, "shortest_distance_to_its_periodic_images_ang": 8.61}, "parts_of_the_energy_eV": {"straining_the_slab": 0.06, "straining_the_adsorbate": 0.04, "joining_the_two_in_those_shapes": -0.7}, "rVV10's_term_within_the_whole_eV": -0.17, "bader_charges_e": {"net_on_the_adsorbate's_atoms": -0.01, "at_its_closest_bonds_before_and_after": {"adsorbate O (which had bonds to 1 O)": [-0.12, -0.23], "surface Ti (which had bonds to 5 O)": [2.29, 2.32]}}, "dipole_of_the_free_adsorbate_debye": 0.65, "shift_of_the_vacuum_level_on_adsorption_eV": -0.13, "vibrations": {"about": "Harmonic and unscaled. The slab is fixed but for atoms bonded to the adsorbate (unless 6.5 or more times as heavy as their partner), so some modes are partly the slab's. The zero-point change is with all of it fixed. The adsorbed list has only modes with over 12% of their kinetic energy on the adsorbate. Modes against the surface are rough, and those under 100 cm⁻¹ aren't listed.", "free_per_cm": [1244, 1152, 749], "adsorbed_per_cm": [1300, 1033, 765, 192, 189, 119, 108], "change_of_zero_point_energy_on_adsorption_eV": 0.04}, "structure": {"about": "In Å, from the slab's nearest atom, with z along the outward normal.", "cell_ang": [[11.325, 0.0, 0.0], [0.0, 10.247, 0.0], [0.0, 0.0, 30.0]], "adsorbate": ["O -0.03 -2.53 3.46", "O 0.00 -2.09 2.31", "O -0.03 -0.81 2.19"], "nearest_atoms_of_the_slab": ["Ti 0.00 0.00 0.00", "O 0.00 1.63 0.82", "O -1.89 -3.50 0.77", "O 1.89 -3.50 0.77", "O -1.91 -0.49 0.11", "O 1.91 -0.50 0.12", "O 0.00 -1.94 -0.63", "Ti 1.89 -2.33 -0.66", "Ti -1.89 -2.33 -0.66", "O 0.00 0.95 -1.54"]}}, "orbital_levels_from_the_vacuum_eV": {"about": "A thin slab's edges differ from a thick crystal's, and may be those of either face. An empty level within 1.2 eV of the vacuum is left out.", "r²SCAN+rVV10": {"clean_slab_over_the_whole_zone": {"highest_filled": -7.73, "lowest_empty": -4.96}, "free_adsorbate": {"highest_filled": -8.2, "lowest_empty": -6.0}, "clean_slab_on_the_mesh": {"highest_filled": -7.85, "lowest_empty": -4.96}, "with_the_adsorbate_on_the_mesh": {"highest_filled": -7.72, "lowest_empty": -6.71, "shares_of_those_on_the_adsorbate": [0.0, 0.96]}}, "HSE06": {"clean_slab_over_the_whole_zone": {"highest_filled": -8.46, "lowest_empty": -4.55}, "free_adsorbate": {"highest_filled": -9.38, "lowest_empty": -5.45}, "clean_slab_on_the_mesh": {"highest_filled": -8.58, "lowest_empty": -4.55}, "with_the_adsorbate_on_the_mesh": {"highest_filled": -8.4, "lowest_empty": -6.21, "shares_of_those_on_the_adsorbate": [0.0, 0.97]}}}, "runs_below": "They are those on the slab with its adsorbate, and any that ran out of memory. The references' had like inputs, and are left out with their warnings. The first steps were stopped after six on purpose, which the DFT code can call a failure.", "run_times": ["search for poses with the learned potential PET-MAD-S 1.6.0 and D3 (147 atoms): 1,763 s on 16 vCPUs (AMD EPYC).", "r²SCAN+rVV10 first steps from several poses in the DFT code, 2 runs (147 atoms): 325 to 397 s each on 8 vCPUs (AMD EPYC, Intel Xeon).", "r²SCAN+rVV10 relaxation, 3 runs (147 atoms): 105 to 232 s each on 8 vCPUs (AMD EPYC).", "r²SCAN+rVV10 forces at displaced structures, for vibrations, in the DFT code (147 atoms): 1,002 s on 8 vCPUs (AMD EPYC).", "r²SCAN+rVV10 single point, 2 runs (147 atoms): 892 to 1,147 s each on 8 vCPUs (AMD EPYC).", "rev-vdW-DF2 and RPBE single points (147 atoms): 58 s on 8 vCPUs (AMD EPYC).", "HSE06 single point (147 atoms): 16 s on one H200.", "ωB97M-V single point (147 atoms): 27 s on one H200."]}